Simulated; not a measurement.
{"formula": "AcBiO4", "space_group": "I4_1/a", "property": "band gap", "method": {"name": "HSE06, without phonons or spin–orbit coupling, but for the values that name the coupling", "program": "dft", "known_error": "In our tests on 150 semiconductors to which it gave 1 to 4 eV, HSE06 missed the measured gap by 0.3 eV on average, and was up to about 1 eV too narrow in ionic ones."}, "notes": ["The change that spin–orbit coupling makes to the gap is from HSE06 made self-consistent with it."], "structure": {"origin_choice": 2, "cell": {"a": 5.661, "c": 12.091}, "sites": [["Bi", "4a", 0, 0.25, 0.125], ["Ac", "4b", 0, 0.25, 0.625], ["O", "16f", 0.1735, 0.0038, 0.2138]], "relaxed_in": "r²SCAN", "starting_structure": "a calculated one from the Open Quantum Materials Database"}, "values": {"band_gap_eV": 2.67, "gap_type": "direct", "valence_top_at": "Γ", "conduction_bottom_at": "Γ", "least_direct_gap_eV": 2.67, "band_gap_with_spin_orbit_eV": 2.64, "least_direct_gap_with_spin_orbit_eV": 2.64}, "ground_state": {"method": "r²SCAN", "program": "dft", "energy_above_hull_meV_per_atom": 28, "band_gap_eV": 1.61, "band_gap_with_spin_orbit_eV": 1.62, "magnetic_order": "none"}, "notes_on_the_results": {"notes": ["The remaining notes are on the crystal's structure and ground state.", "The crystal lies 28 meV per atom above another structure of this formula, one built by analogy with a form of PrBiO₄, in space group P2_1/c."]}, "run_times": {"this_property": ["HSE06 single point with band energies, 2 runs (12 atoms, bands at 1 k-point): 6 s (16 k-points) and 26 s (4×4×4 k-mesh) on 16 vCPUs (Intel Xeon).", "HSE06+SOC single point with band energies (12 atoms, 16 k-points, bands at 1 k-point): 2.5 min on 32 vCPUs (Intel Xeon).", "Together these used 90 vCPU-minutes."]}}